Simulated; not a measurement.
{"formula": "LaPSe", "space_group": "Pnma", "property": "Bader charges", "method": {"name": "r²SCAN+rVV10, with Bader's analysis of the density", "program": "our DFT code", "known_error": "In our tests on over 100 crystals, our DFT code's and VASP's mean charges of an element differed by 0.01 e in the median, and by about 0.3 e at most, in perchlorates, where our DFT code's match a calculation with all the electrons."}, "notes": ["Sites are numbered by element in the order of the structure's list, and are given only where an element's atoms differ by 0.05 e or more.", "A Bader charge is not an oxidation state: in a salt it's usually smaller, and in an alloy it also counts how the atoms share the space.", "Our own script averages the atoms' charges, and gives any maximum of the density on a bond between two like atoms of a non-metal or metalloid to those atoms."], "caution": "The crystal's structure or ground state is in some doubt; see the notes after the results.", "structure": {"cell": {"a": 5.864, "b": 5.751, "c": 17.632}, "sites": [["La", "4c", 0.0175, 0.25, 0.1306], ["La", "4c", 0.4815, 0.25, 0.8542], ["P", "8d", 0.1837, 0.0527, 0.5033], ["Se", "4c", 0.0157, 0.25, 0.3103], ["Se", "4c", 0.4857, 0.25, 0.6791]], "relaxed_in": "r²SCAN+rVV10", "starting_structure": "a calculated one from the Alexandria database"}, "values": {"mean_charges_e": {"La": 1.77, "P": -0.57, "Se": -1.2}, "charges_of_unlike_sites_e": {"La1": 1.8, "La2": 1.74}, "mean_basin_volumes_Å3": {"La": 20.9, "P": 23.6, "Se": 29.8}}, "ground_state": {"method": "r²SCAN+rVV10", "program": "our DFT code", "energy_above_hull_meV_per_atom": 0, "magnetic_order": "none"}, "notes_on_the_results": {"notes": ["The remaining notes are on the crystal's structure and ground state.", "At its size, the gap in r²SCAN+rVV10 is typically 20 to 40% too narrow, by our tests, and can be under half the real one."]}, "run_times": {"this_property": ["Our DFT code, r²SCAN+rVV10 single point with Bader charges (24 atoms, 80 k-points): 21 s on 16 vCPUs (AMD EPYC)."]}}